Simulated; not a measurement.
{"formula": "CrSBr", "space_group": "Pmmn", "property": "Bader charges", "method": {"name": "r²SCAN+rVV10, with Bader's analysis of the density", "program": "our DFT code", "known_error": "In our tests on over 100 crystals, our DFT code's and VASP's mean charges of an element differed by 0.01 e in the median, and by about 0.3 e at most, in perchlorates, where our DFT code's match a calculation with all the electrons."}, "notes": ["A Bader charge is not an oxidation state: in a salt it's usually smaller, and in an alloy it also counts how the atoms share the space.", "Our own script averages the atoms' charges, and gives any maximum of the density on a bond between two like atoms of a non-metal or metalloid to those atoms.", "The remaining notes are on the crystal's structure and ground state.", "Without a U, the gap in r²SCAN+rVV10 of a compound with moments on an open d shell can be several times too narrow.", "r²SCAN+rVV10 can choose the wrong magnetic order, or give one to a crystal that really has none."], "caution": "The crystal's structure or ground state is in some doubt; see the notes after the results.", "structure": {"origin_choice": 2, "cell": {"a": 3.527, "b": 4.744, "c": 7.961}, "sites": [["Cr", "2a", 0.25, 0.25, 0.1268], ["S", "2b", 0.25, 0.75, 0.0757], ["Br", "2b", 0.25, 0.75, 0.6498]], "relaxed_in": "r²SCAN+rVV10", "starting_structure": "a calculated one from the Materials Project"}, "values": {"mean_charges_e": {"Cr": 1.43, "S": -0.91, "Br": -0.52}, "mean_basin_volumes_Å3": {"Cr": 9.8, "S": 23.0, "Br": 33.9}}, "ground_state": {"method": "r²SCAN+rVV10", "program": "our DFT code", "energy_above_hull_meV_per_atom": 0, "magnetic_order": "ferromagnetic", "kind_of_order_is_decided_in_this_method": false}, "notes_on_the_results": {"notes": ["The remaining notes are on the crystal's structure and ground state.", "The magnetic order is undecided, since the lowest states are too close to rank with confidence.", "The gap depends on the order: in r²SCAN+rVV10 and on the same k-points, another state, with opposed spins and no net moment, has a gap that is 0.17 eV wider."]}, "run_times": {"this_property": ["Our DFT code, r²SCAN+rVV10 single point with Bader charges (6 atoms, 288 k-points, spin-polarised): 25 s on 4 vCPUs (AMD EPYC)."]}}